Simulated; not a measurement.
{"formula": "Sr2Eu(PO4)2", "space_group": "R-3m", "property": "magnetic ordering temperature, exchange couplings and magnons", "method": {"name": "r²SCAN+U (U = 5.4 eV on Eu) linear response, with a classical Monte Carlo", "program": "The DFT code and UppASD 6.0.2", "known_error": "It gave 0.5 to 2.9 times the measured one, and came within a quarter for none."}, "notes": ["These values belong to the calculated collinear order, which may well not be the real one, and another order would have others.", "The spins are turned slightly, with all the electrons free to relax, and the energy is mapped on E = −Σ J e·e over pairs of unit vectors, so a positive J favours parallel spins.", "The Curie–Weiss temperature is much rougher than an ordering temperature, and can have the wrong sign where couplings compete.", "A coupling's neighbours are the number of such pairs that an atom of its first site has, on average.", "With the same couplings, quantum spins S would have mean-field and Curie–Weiss temperatures (S + 1)/S times as large as these classical ones.", "The model leaves out the spins' dipolar energy, which matters where they order at a few kelvin.", "With a U the couplings and magnons may still be too strong. Classical spins order too low, which can hide that in the temperature.", "The remaining notes are on the crystal's structure and ground state.", "r²SCAN can make the volume of a compound of divalent Eu 5% too small.", "r²SCAN puts europium's filled 4f states too high, so the real gap may be much wider than r²SCAN's.", "r²SCAN can choose the wrong magnetic order, or give one to a crystal that really has none."], "caution": "The crystal's structure or ground state is in some doubt; see the notes after the results.", "values": {"curie_temperature_K": 0.39, "mean_field_temperature_K": 0.59, "curie_weiss_temperature_K": 0.59, "model_keeps_the_order": true, "magnon_bandwidth_meV": 0.064, "spin_wave_stiffness_meV_Å2": 0.16, "exchange_stiffness_pJ_per_m": 0.0, "mean_spins_with_what_they_induce_μB": {"Eu": 7.0}, "chief_couplings": [{"pair": "Eu–Eu", "distance_Å": 5.39, "neighbours": 6, "J_meV": 0.02}]}, "structure": {"cell": {"a": 5.391, "c": 19.838}, "sites": [["Sr", "6c", 0, 0, 0.2067], ["Eu", "3a", 0, 0, 0], ["P", "6c", 0, 0, 0.4068], ["O", "6c", 0, 0, 0.3296], ["O", "18h", 0.156, 0.844, 0.5667]], "relaxed_in": "r²SCAN", "starting_structure": "a calculated one from the Open Quantum Materials Database"}, "ground_state": {"method": "r²SCAN", "program": "dft", "energy_above_hull_meV_per_atom": 12, "magnetic_order": "ferromagnetic", "kind_of_order_is_decided_in_this_method": false}, "notes_on_the_results": {"notes": ["Europium's couplings are weak, so they can be sensitive to the PAW data, to the U, and to the orbitals on which that acts, which here are orthogonalised pseudo-atomic ones.", "In this calculation it is an insulator.", "All of one atom's couplings add up to: Eu +0.15 meV. The model fades them out between 7 and 14 Å, and each sum is of the faded ones, though the chief couplings are given whole.", "In the model this order is stable against every small turn, so no spiral, canting or other order lies lower.", "The magnons are from linear spin-wave theory without anisotropy. Their stiffness is the geometric mean of three principal values that run from 0.04 to 0.32 meV Å².", "The response is on a k-mesh of 128 points, with a smearing of 0.05 eV.", "The remaining notes are on the crystal's structure and ground state.", "The magnetic order is undecided, since the lowest states are too close to rank with confidence.", "The gap depends on the order: in r²SCAN and on the same k-points, another state, with opposed spins and no net moment, has a gap that is 0.12 eV wider."]}, "run_times": {"this_property": ["r²SCAN+U single point (13 atoms, 108 k-points, spin-polarised, light settings): 8 s on 4 vCPUs (Intel Xeon).", "r²SCAN+U single point with exchange couplings (13 atoms, 128 k-points, spin-polarised): 2.6 min on 4 vCPUs (Intel Xeon).", "UppASD, classical Heisenberg Monte Carlo temperature scan with the model's ground state and spin waves (1 spin and 30 couplings per cell, supercells of some thousands of spins): 73 s on 2 vCPUs (Intel Xeon).", "Together these used 14 vCPU-minutes."]}}